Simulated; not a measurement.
{"formula": "Mg16GaAl12", "space_group": "R3m", "property": "plasma frequency and Fermi velocity", "method": {"name": "r²SCAN", "program": "The DFT code and BoltzTraP2 26.3.1", "known_error": "In our tests on 28 metals, its plasma frequencies missed the measured ones by 13% in the median and were mostly too high, most of all in the magnets Fe and FeSn, at 1.7 and 2.6 times the measured."}, "notes": ["BoltzTraP2 interpolated the bands from 781 irreducible k-points. The sums over the Fermi surface are at 300 K, without spin–orbit coupling. The plasma frequency is Drude's, unscreened. All electrons are taken to have one mean free path λ, which isn't calculated. Correlations that make electrons heavier are left out."], "values": {"plasma_frequency_eV": 3.98, "rms_fermi_velocity_1e5_m_per_s": 6.22, "resistivity_times_mean_free_path_1e-16_ohm_m2": 21.4, "lowest_plasma_frequency_eV": 3.77, "highest_plasma_frequency_eV": 4.08, "resistivity_times_mean_free_path_along_best_axis_1e-16_ohm_m2": 20.6, "resistivity_times_mean_free_path_along_worst_axis_1e-16_ohm_m2": 23.4}, "structure": {"cell": {"a": 14.686, "c": 9.132}, "sites": [["Mg", "3a", 0, 0, 0], ["Mg", "9b", 0.0988, 0.9012, 0.4917], ["Mg", "9b", 0.116, 0.884, 0.8851], ["Mg", "9b", 0.2004, 0.7996, 0.1145], ["Mg", "18c", 0.0399, 0.3603, 0.3605], ["Ga", "3a", 0, 0, 0.3131], ["Al", "9b", 0.2085, 0.7915, 0.6053], ["Al", "9b", 0.2706, 0.7294, 0.3702], ["Al", "18c", 0.0009, 0.1846, 0.1815]], "relaxed_in": "r²SCAN", "starting_structure": "a calculated one from the Alexandria database"}, "ground_state": {"method": "r²SCAN", "program": "dft", "energy_above_hull_meV_per_atom": 20, "magnetic_order": "none"}, "notes_on_the_results": {"notes": ["The plasma frequency is 4.08 eV in the ab plane and 3.77 along c, with a root mean square of 3.98. On their own k-mesh, these sums have 0.31 states per eV and atom at the Fermi level.", "The resistivity times λ is 20.6 × 10⁻¹⁶ Ω m² in the ab plane and 23.4 along c, with a harmonic mean of 21.4.", "The remaining notes are on the crystal's structure and ground state.", "Another structure of this formula, one from the Materials Project in space group Cm, lies 7 meV per atom below the crystal."]}, "run_times": {"this_property": ["r²SCAN single point with band energies, 9 runs (29 atoms, 5×5×5 k-mesh): from 26 s (bands at 19 k-points) to 4.6 min (bands at 781 k-points) on 16 vCPUs (Intel Xeon), summing to 19 min.", "BoltzTraP2, band interpolation and Boltzmann transport, 5 runs (29 atoms): from 5 s (9 bands, 19 irreducible k-points) to 11 s (10 bands, 781 irreducible k-points) on 4 vCPUs (AMD EPYC), summing to 40 s.", "Together these used 5.2 vCPU-hours."]}}